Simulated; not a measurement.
{"material": "amorphous Mg₀.₈Y₀.₂O₁.₁ on 4H-SiC", "family": "amorphous insulators on GaN and silicon carbide", "design": {"channel": "4H-SiC", "host": "Mg", "guest": "Y", "share": 0.2, "nitrogen": 0}, "what": "one periodic stack of amorphous Mg₀.₈Y₀.₂O₁.₁ and 4H-SiC(0001), with two interfaces", "formula": "Mg40Y10C120H24O67Si120", "method": "Quenched from the melt with the learned potential PET-MAD, and partly relaxed in r²SCAN with the channel's inner planes held. The barriers use this stack's line-up, HSE06 edges for the channel, and dielectric-dependent PBE0 edges for the vibrating glass. The channel is two mirrored halves, whose backs are capped with hydrogen and face each other across a gap.", "check_against_measurements": {"summary": "Barriers for holes were compared with 18 photoemission values from three groups, mostly of simple oxides on GaN. A change of insulator within one group's values was 0.63 eV off, against 1.03 eV for predicting no change, but among the metal oxides alone it was hardly better than predicting no change. Barriers for electrons failed the same check (1.6 eV off, no better than no change), and oxynitrides, the interface's own dipole and the other properties are unchecked.", "properties": {"barrier for holes": {"bar": "missed, with an error in a change of 0.63 eV, where 0.5 was allowed and predicting no change gives 1.03", "least_change_taken_as_resolved": "0.65 eV"}}, "failed": {"barrier for electrons": "an error in a change of 1.63 eV, against a bar of 0.50 and 1.60 for predicting no change"}}, "known_limit": "Against 12 measured cases on GaN and SiC, ten of this method's conduction edges were within about 0.8 eV, as often high as low. MgO's was about 3 eV too low, and that of an oxide of Al and Ti 1.5 eV too high. So a change in the barrier for electrons between insulators was no better than predicting none.", "caveats": ["By our own rule, a cell is partly crystallised if its cations' strongest Bragg peak is over half a perfect crystal's. Glassy ones have 0.15 to 0.4 of it, and some lie between.", "The hybrid's gaps of these glasses can miss those of real films by about 2 eV either way. Silica's is 9.9 eV against a measured 8.9 (Afanas'ev and Stesmans, 2000), and MgO's barriers on GaN are 2.3 eV for holes and 0.1 for electrons, against a measured 1.2 and 2.8 (Supardan and colleagues, 2019)."], "why_null": "On GaN, this method put the conduction edge about 3 eV too low for MgO, and 1.5 eV too high for an oxide of Al and Ti, so it gives no barrier for electrons for insulators like those.", "quench_ps": 13.8, "partly_crystallised": false, "strongest_bragg_peak_of_the_cations": 0.32, "barriers_ev": {"electrons": null, "holes": 2.463}, "r2scan_gap_at_one_k_point_ev": 2.505, "largest_force_left_ev_angstrom": 0.064, "structure_from_learned_potential": {"lattice_angstrom": [[9.228, 5.328, 0.0], [-9.228, 5.328, 0.0], [0.0, 0.0, 43.931]], "sites_fractional": [["Si", 0.0004, 0.5018, 0.6246], ["Si", 0.166, 0.8333, 0.6239], ["Si", 0.9981, 0.9998, 0.6242], ["Si", 0.1654, 0.3352, 0.6256], ["Si", 0.3332, 0.6683, 0.6246], ["Si", 0.3323, 0.1667, 0.6237], ["Si", 0.4995, 0.5003, 0.6239], ["Si", 0.6652, 0.8325, 0.6225], ["Si", 0.502, 0.0016, 0.6238], ["Si", 0.6667, 0.3338, 0.6242], ["Si", 0.8341, 0.6674, 0.6237], ["Si", 0.8338, 0.1705, 0.6241], ["C", 0.1667, 0.6673, 0.61], ["C", 0.3334, 0.0001, 0.6099], ["C", 0.1651, 0.1678, 0.6106], ["C", 0.3324, 0.5006, 0.6105], ["C", 0.4991, 0.8335, 0.6095], ["C", 0.4994, 0.3335, 0.6099], ["C", 0.6668, 0.6662, 0.6094], ["C", 0.8329, 0.0017, 0.6099], ["C", 0.6672, 0.1681, 0.6096], ["C", 0.8338, 0.5008, 0.6099], ["C", 0.0001, 0.8346, 0.6098], ["C", 0.0008, 0.3356, 0.6102], ["Si", 0.1666, 0.6666, 0.5667], ["Si", 0.3333, 1.0, 0.5666], ["Si", 0.1662, 0.1671, 0.5669], ["Si", 0.3328, 0.4999, 0.5669], ["Si", 0.4995, 0.8332, 0.5664], ["Si", 0.4999, 0.3333, 0.5666], ["Si", 0.6666, 0.6663, 0.5663], ["Si", 0.8334, 0.0005, 0.5665], ["Si", 0.6668, 0.1669, 0.5665], ["Si", 0.8334, 0.5, 0.5666], ["Si", 0.0, 0.8336, 0.5665], ["Si", 0.0003, 0.3339, 0.5668], ["C", 0.1667, 0.5, 0.5523], ["C", 0.3333, 0.8333, 0.5523], ["C", 0.1667, 1.0, 0.5523], ["C", 0.3333, 0.3333, 0.5523], ["C", 0.5, 0.6667, 0.5523], ["C", 0.5, 0.1667, 0.5523], ["C", 0.6667, 0.5, 0.5523], ["C", 0.8333, 0.8333, 0.5523], ["C", 0.6667, 1.0, 0.5523], ["C", 0.8333, 0.3333, 0.5523], ["C", 0.0, 0.6667, 0.5523], ["C", 0.0, 0.1667, 0.5523], ["Si", 0.1667, 0.5, 0.5092], ["Si", 0.3333, 0.8333, 0.5092], ["Si", 0.1667, 1.0, 0.5092], ["Si", 0.3333, 0.3333, 0.5092], ["Si", 0.5, 0.6667, 0.5092], ["Si", 0.5, 0.1667, 0.5092], ["Si", 0.6667, 0.5, 0.5092], ["Si", 0.8333, 0.8333, 0.5092], ["Si", 0.6667, 1.0, 0.5092], ["Si", 0.8333, 0.3333, 0.5092], ["Si", 0.0, 0.6667, 0.5092], ["Si", 0.0, 0.1667, 0.5092], ["C", 0.1667, 0.6667, 0.4948], ["C", 0.3333, 0.0, 0.4948], ["C", 0.1667, 0.1667, 0.4948], ["C", 0.3333, 0.5, 0.4948], ["C", 0.5, 0.8333, 0.4948], ["C", 0.5, 0.3333, 0.4948], ["C", 0.6667, 0.6667, 0.4948], ["C", 0.8333, 0.0, 0.4948], ["C", 0.6667, 0.1667, 0.4948], ["C", 0.8333, 0.5, 0.4948], ["C", 0.0, 0.8333, 0.4948], ["C", 0.0, 0.3333, 0.4948], ["Si", 0.1667, 0.6667, 0.4519], ["Si", 0.3333, 0.0, 0.4519], ["Si", 0.1667, 0.1667, 0.4519], ["Si", 0.3333, 0.5, 0.4519], ["Si", 0.5, 0.8333, 0.4519], ["Si", 0.5, 0.3333, 0.4519], ["Si", 0.6667, 0.6667, 0.4519], ["Si", 0.8333, 0.0, 0.4519], ["Si", 0.6667, 0.1667, 0.4519], ["Si", 0.8333, 0.5, 0.4519], ["Si", 0.0, 0.8333, 0.4519], ["Si", 0.0, 0.3333, 0.4519], ["C", 1.0, 0.5, 0.4377], ["C", 0.1667, 0.8333, 0.4377], ["C", 0.0, 0.0, 0.4377], ["C", 0.1667, 0.3333, 0.4377], ["C", 0.3333, 0.6667, 0.4377], ["C", 0.3333, 0.1667, 0.4377], ["C", 0.5, 0.5, 0.4377], ["C", 0.6667, 0.8333, 0.4377], ["C", 0.5, 1.0, 0.4377], ["C", 0.6667, 0.3333, 0.4377], ["C", 0.8333, 0.6667, 0.4377], ["C", 0.8333, 0.1667, 0.4377], ["Si", 1.0, 0.5, 0.3945], ["Si", 0.1667, 0.8333, 0.3945], ["Si", 0.0, 0.0, 0.3945], ["Si", 0.1667, 0.3333, 0.3945], ["Si", 0.3333, 0.6667, 0.3945], ["Si", 0.3333, 0.1667, 0.3945], ["Si", 0.5, 0.5, 0.3945], ["Si", 0.6667, 0.8333, 0.3945], ["Si", 0.5, 1.0, 0.3945], ["Si", 0.6667, 0.3333, 0.3945], ["Si", 0.8333, 0.6667, 0.3945], ["Si", 0.8333, 0.1667, 0.3945], ["C", 0.1667, 0.6667, 0.3802], ["C", 0.3333, 0.0, 0.3802], ["C", 0.1667, 0.1667, 0.3802], ["C", 0.3333, 0.5, 0.3802], ["C", 0.5, 0.8333, 0.3802], ["C", 0.5, 0.3333, 0.3802], ["C", 0.6667, 0.6667, 0.3802], ["C", 0.8333, 0.0, 0.3802], ["C", 0.6667, 0.1667, 0.3802], ["C", 0.8333, 0.5, 0.3802], ["C", 0.0, 0.8333, 0.3802], ["C", 0.0, 0.3333, 0.3802], ["H", 0.1667, 0.6667, 0.3558], ["H", 0.3333, 0.0, 0.3558], ["H", 0.1667, 0.1667, 0.3558], ["H", 0.3333, 0.5, 0.3558], ["H", 0.5, 0.8333, 0.3558], ["H", 0.5, 0.3333, 0.3558], ["H", 0.6667, 0.6667, 0.3558], ["H", 0.8333, 0.0, 0.3558], ["H", 0.6667, 0.1667, 0.3558], ["H", 0.8333, 0.5, 0.3558], ["H", 0.0, 0.8333, 0.3558], ["H", 0.0, 0.3333, 0.3558], ["Si", 0.0011, 0.5029, 0.001], ["Si", 0.1627, 0.8308, 0.0007], ["Si", 0.0075, 0.0075, 0.9994], ["Si", 0.172, 0.3349, 0.9999], ["Si", 0.3328, 0.6665, 0.9983], ["Si", 0.3341, 0.1683, 0.9988], ["Si", 0.5012, 0.4996, 0.9983], ["Si", 0.6646, 0.8342, 0.999], ["Si", 0.4961, 0.9999, 0.9993], ["Si", 0.6676, 0.3351, 0.9985], ["Si", 0.8323, 0.6693, 0.001], ["Si", 0.8366, 0.1715, 0.0001], ["C", 0.1683, 0.6672, 0.0144], ["C", 0.3313, 0.0007, 0.0138], ["C", 0.171, 0.1697, 0.0146], ["C", 0.3366, 0.5029, 0.0135], ["C", 0.4988, 0.8343, 0.0132], ["C", 0.5008, 0.3337, 0.0133], ["C", 0.6647, 0.6682, 0.0138], ["C", 0.8345, 0.0014, 0.0128], ["C", 0.6661, 0.1671, 0.0132], ["C", 0.833, 0.5011, 0.0141], ["C", 0.9994, 0.8362, 0.0144], ["C", 0.0031, 0.3359, 0.0142], ["Si", 0.1674, 0.6667, 0.0574], ["Si", 0.3331, 0.0004, 0.0571], ["Si", 0.1677, 0.1671, 0.0574], ["Si", 0.3341, 0.5007, 0.0568], ["Si", 0.4997, 0.8333, 0.0569], ["Si", 0.5, 0.3334, 0.0568], ["Si", 0.6658, 0.6669, 0.0571], ["Si", 0.8334, 1.0, 0.0568], ["Si", 0.6664, 0.1668, 0.0568], ["Si", 0.8329, 0.4999, 0.0573], ["Si", 0.9999, 0.8341, 0.0574], ["Si", 0.0007, 0.3337, 0.0573], ["C", 0.1667, 0.5, 0.0715], ["C", 0.3333, 0.8333, 0.0715], ["C", 0.1667, 1.0, 0.0715], ["C", 0.3333, 0.3333, 0.0715], ["C", 0.5, 0.6667, 0.0715], ["C", 0.5, 0.1667, 0.0715], ["C", 0.6667, 0.5, 0.0715], ["C", 0.8333, 0.8333, 0.0715], ["C", 0.6667, 1.0, 0.0715], ["C", 0.8333, 0.3333, 0.0715], ["C", 0.0, 0.6667, 0.0715], ["C", 0.0, 0.1667, 0.0715], ["Si", 0.1667, 0.5, 0.1146], ["Si", 0.3333, 0.8333, 0.1146], ["Si", 0.1667, 1.0, 0.1146], ["Si", 0.3333, 0.3333, 0.1146], ["Si", 0.5, 0.6667, 0.1146], ["Si", 0.5, 0.1667, 0.1146], ["Si", 0.6667, 0.5, 0.1146], ["Si", 0.8333, 0.8333, 0.1146], ["Si", 0.6667, 1.0, 0.1146], ["Si", 0.8333, 0.3333, 0.1146], ["Si", 0.0, 0.6667, 0.1146], ["Si", 0.0, 0.1667, 0.1146], ["C", 0.1667, 0.6667, 0.129], ["C", 0.3333, 0.0, 0.129], ["C", 0.1667, 0.1667, 0.129], ["C", 0.3333, 0.5, 0.129], ["C", 0.5, 0.8333, 0.129], ["C", 0.5, 0.3333, 0.129], ["C", 0.6667, 0.6667, 0.129], ["C", 0.8333, 0.0, 0.129], ["C", 0.6667, 0.1667, 0.129], ["C", 0.8333, 0.5, 0.129], ["C", 0.0, 0.8333, 0.129], ["C", 0.0, 0.3333, 0.129], ["Si", 0.1667, 0.6667, 0.172], ["Si", 0.3333, 0.0, 0.172], ["Si", 0.1667, 0.1667, 0.172], ["Si", 0.3333, 0.5, 0.172], ["Si", 0.5, 0.8333, 0.172], ["Si", 0.5, 0.3333, 0.172], ["Si", 0.6667, 0.6667, 0.172], ["Si", 0.8333, 0.0, 0.172], ["Si", 0.6667, 0.1667, 0.172], ["Si", 0.8333, 0.5, 0.172], ["Si", 0.0, 0.8333, 0.172], ["Si", 0.0, 0.3333, 0.172], ["C", 1.0, 0.5, 0.1861], ["C", 0.1667, 0.8333, 0.1861], ["C", 0.0, 0.0, 0.1861], ["C", 0.1667, 0.3333, 0.1861], ["C", 0.3333, 0.6667, 0.1861], ["C", 0.3333, 0.1667, 0.1861], ["C", 0.5, 0.5, 0.1861], ["C", 0.6667, 0.8333, 0.1861], ["C", 0.5, 1.0, 0.1861], ["C", 0.6667, 0.3333, 0.1861], ["C", 0.8333, 0.6667, 0.1861], ["C", 0.8333, 0.1667, 0.1861], ["Si", 1.0, 0.5, 0.2293], ["Si", 0.1667, 0.8333, 0.2293], ["Si", 0.0, 0.0, 0.2293], ["Si", 0.1667, 0.3333, 0.2293], ["Si", 0.3333, 0.6667, 0.2293], ["Si", 0.3333, 0.1667, 0.2293], ["Si", 0.5, 0.5, 0.2293], ["Si", 0.6667, 0.8333, 0.2293], ["Si", 0.5, 1.0, 0.2293], ["Si", 0.6667, 0.3333, 0.2293], ["Si", 0.8333, 0.6667, 0.2293], ["Si", 0.8333, 0.1667, 0.2293], ["C", 0.1667, 0.6667, 0.2436], ["C", 0.3333, 0.0, 0.2436], ["C", 0.1667, 0.1667, 0.2436], ["C", 0.3333, 0.5, 0.2436], ["C", 0.5, 0.8333, 0.2436], ["C", 0.5, 0.3333, 0.2436], ["C", 0.6667, 0.6667, 0.2436], ["C", 0.8333, 0.0, 0.2436], ["C", 0.6667, 0.1667, 0.2436], ["C", 0.8333, 0.5, 0.2436], ["C", 0.0, 0.8333, 0.2436], ["C", 0.0, 0.3333, 0.2436], ["H", 0.1667, 0.6667, 0.268], ["H", 0.3333, 0.0, 0.268], ["H", 0.1667, 0.1667, 0.268], ["H", 0.3333, 0.5, 0.268], ["H", 0.5, 0.8333, 0.268], ["H", 0.5, 0.3333, 0.268], ["H", 0.6667, 0.6667, 0.268], ["H", 0.8333, 0.0, 0.268], ["H", 0.6667, 0.1667, 0.268], ["H", 0.8333, 0.5, 0.268], ["H", 0.0, 0.8333, 0.268], ["H", 0.0, 0.3333, 0.268], ["Mg", 0.5027, 0.3312, 0.936], ["Mg", 0.0301, 0.4008, 0.8156], ["O", 0.6573, 0.8323, 0.9605], ["Mg", 0.5354, 0.8586, 0.7483], ["O", 0.3384, 0.831, 0.715], ["O", 0.7109, 0.4652, 0.8366], ["O", 0.8266, 0.3429, 0.7147], ["O", 0.7928, 0.9768, 0.9064], ["Mg", 0.9834, 0.3392, 0.6904], ["Mg", 0.2529, 0.1633, 0.8656], ["O", 0.3536, 0.3345, 0.7141], ["O", 0.9885, 0.9936, 0.6622], ["O", 0.517, 0.522, 0.7678], ["O", 0.5411, 0.7039, 0.715], ["O", 0.0678, 0.3039, 0.9054], ["Y", 0.3459, 0.5196, 0.6983], ["Mg", 0.0223, 0.3507, 0.9444], ["O", 0.8363, 0.1743, 0.6617], ["O", 0.4838, 0.1626, 0.7119], ["O", 0.2965, 0.0283, 0.8373], ["Mg", 0.8443, 0.0102, 0.739], ["O", 0.9278, 0.399, 0.7783], ["O", 0.5237, 0.6412, 0.8946], ["Mg", 0.306, 0.9836, 0.9427], ["Mg", 0.4859, 0.6448, 0.9383], ["O", 0.1565, 0.5119, 0.7201], ["O", 0.9935, 0.6603, 0.718], ["O", 0.6424, 0.3476, 0.7737], ["O", 0.1757, 0.3806, 0.791], ["O", 0.0342, 0.5601, 0.9064], ["Mg", 0.4889, 0.3477, 0.7471], ["O", 0.6597, 0.4015, 0.8989], ["Mg", 0.0476, 0.4342, 0.8773], ["O", 0.3313, 0.1638, 0.6612], ["Mg", 0.3875, 0.8469, 0.8032], ["Mg", 0.1788, 0.6834, 0.9378], ["O", 0.6686, 0.3413, 0.961], ["O", 0.7872, 0.9323, 0.8481], ["O", 0.0257, 0.0228, 0.9621], ["O", 0.3448, 0.1868, 0.7752], ["O", 0.0003, 0.1929, 0.722], ["Mg", 0.8148, 0.9984, 0.6809], ["O", 0.901, 0.7323, 0.9009], ["O", 0.1571, 0.8217, 0.9637], ["O", 0.174, 0.3307, 0.963], ["O", 0.484, 0.8654, 0.8428], ["Mg", 0.6732, 0.6561, 0.7416], ["O", 0.8455, 0.1863, 0.9625], ["Mg", 0.5794, 0.7642, 0.8587], ["Y", 0.673, 0.0466, 0.9326], ["Mg", 0.917, 0.8723, 0.8696], ["O", 0.3617, 0.3089, 0.8337], ["O", 0.1612, 0.3374, 0.6635], ["O", 0.9808, 0.7865, 0.8388], ["Y", 0.5309, 0.4659, 0.8686], ["Mg", 0.639, 0.5126, 0.7994], ["O", 0.163, 0.8318, 0.6616], ["O", 0.6632, 0.8286, 0.6601], ["Mg", 0.3376, 0.9954, 0.6834], ["Mg", 0.9105, 0.5956, 0.8202], ["Mg", 0.0619, 0.3609, 0.7523], ["Y", 0.863, 0.859, 0.9347], ["O", 0.6794, 0.0003, 0.7129], ["Mg", 0.8285, 0.4995, 0.6877], ["Y", 0.337, 0.0189, 0.7473], ["O", 0.7302, 0.9617, 0.7754], ["O", 0.6681, 0.3348, 0.6614], ["O", 0.3354, 0.1666, 0.9605], ["O", 0.001, 0.5052, 0.6623], ["O", 0.9, 0.2589, 0.8511], ["O", 0.4959, 0.9993, 0.7735], ["O", 0.0045, 0.5074, 0.9633], ["O", 0.3317, 0.6645, 0.9603], ["Mg", 0.9995, 0.8058, 0.7485], ["O", 0.5048, 0.0015, 0.6613], ["Mg", 0.3901, 0.5489, 0.7939], ["Y", 0.8372, 0.5276, 0.93], ["O", 0.3694, 0.7024, 0.7749], ["Mg", 0.1803, 0.211, 0.9279], ["Mg", 0.4554, 0.2034, 0.8129], ["O", 0.8286, 0.6735, 0.9639], ["Mg", 0.6716, 0.6686, 0.6839], ["O", 0.83, 0.6691, 0.7781], ["Mg", 0.1581, 0.6708, 0.6888], ["Mg", 0.2098, 0.6857, 0.7488], ["Mg", 0.2036, 0.2162, 0.7968], ["Mg", 0.8269, 0.475, 0.7473], ["O", 0.1708, 0.82, 0.7759], ["O", 0.631, 0.1156, 0.8881], ["O", 0.6147, 0.1663, 0.8277], ["Mg", 0.7139, 0.313, 0.8628], ["O", 0.5034, 0.5027, 0.6614], ["Y", 0.8115, 0.854, 0.8043], ["O", 0.362, 0.2756, 0.9012], ["Y", 0.4137, 0.9803, 0.8705], ["Y", 0.7049, 0.1884, 0.7816], ["Mg", 0.0597, 0.7151, 0.8773], ["Mg", 0.5077, 0.8452, 0.6872], ["Mg", 0.1311, 0.9143, 0.8106], ["O", 0.0713, 0.0533, 0.8863], ["O", 0.6695, 0.507, 0.7135], ["Mg", 0.6643, 0.1711, 0.6945], ["O", 0.2594, 0.8561, 0.9049], ["O", 0.1543, 0.9689, 0.7155], ["Mg", 0.9438, 0.1344, 0.8815], ["O", 0.0575, 0.5634, 0.8424], ["O", 0.5756, 0.6355, 0.8261], ["O", 0.334, 0.6737, 0.6623], ["O", 0.4844, 0.9973, 0.9615], ["O", 0.8493, 0.8397, 0.7203], ["Mg", 0.5071, 0.3329, 0.686], ["Y", 0.16, 0.1589, 0.6963], ["Mg", 0.9937, 0.8232, 0.6884], ["O", 0.8362, 0.6697, 0.6614], ["O", 0.0343, 0.0118, 0.7922], ["O", 0.5033, 0.4959, 0.9607], ["Mg", 0.7035, 0.0626, 0.8482]]}, "structure_after_r2scan": {"lattice_angstrom": [[9.228, 5.328, 0.0], [-9.228, 5.328, 0.0], [0.0, 0.0, 43.931]], "sites_fractional": [["Si", 0.9991, 0.4996, 0.6247], ["Si", 0.1651, 0.8314, 0.6238], ["Si", 0.9972, 0.998, 0.6241], ["Si", 0.1641, 0.3332, 0.6257], ["Si", 0.3318, 0.6664, 0.6246], ["Si", 0.3313, 0.1652, 0.6238], ["Si", 0.4987, 0.4987, 0.6241], ["Si", 0.6638, 0.8304, 0.6226], ["Si", 0.5008, 0.0, 0.6239], ["Si", 0.6656, 0.3319, 0.6242], ["Si", 0.8325, 0.6653, 0.6235], ["Si", 0.8324, 0.1683, 0.6242], ["C", 0.1655, 0.6655, 0.61], ["C", 0.3325, 0.9988, 0.6099], ["C", 0.1643, 0.1664, 0.6106], ["C", 0.3315, 0.499, 0.6107], ["C", 0.4981, 0.8321, 0.6096], ["C", 0.4985, 0.3322, 0.6099], ["C", 0.6656, 0.6648, 0.6094], ["C", 0.8318, 0.9999, 0.6099], ["C", 0.6662, 0.1664, 0.6096], ["C", 0.8327, 0.499, 0.6099], ["C", 0.9991, 0.8329, 0.6098], ["C", 0.9996, 0.3336, 0.6102], ["Si", 0.1664, 0.6662, 0.5668], ["Si", 0.3332, 0.9997, 0.5667], ["Si", 0.1661, 0.1668, 0.567], ["Si", 0.3326, 0.4996, 0.5671], ["Si", 0.4993, 0.8329, 0.5665], ["Si", 0.4998, 0.3331, 0.5667], ["Si", 0.6664, 0.666, 0.5664], ["Si", 0.8332, 0.0002, 0.5667], ["Si", 0.6666, 0.1666, 0.5666], ["Si", 0.8333, 0.4997, 0.5667], ["Si", 0.9999, 0.8333, 0.5666], ["Si", 0.0001, 0.3335, 0.5669], ["C", 0.1667, 0.5, 0.5523], ["C", 0.3333, 0.8333, 0.5523], ["C", 0.1667, 1.0, 0.5523], ["C", 0.3333, 0.3333, 0.5523], ["C", 0.5, 0.6667, 0.5523], ["C", 0.5, 0.1667, 0.5523], ["C", 0.6667, 0.5, 0.5523], ["C", 0.8333, 0.8333, 0.5523], ["C", 0.6667, 1.0, 0.5523], ["C", 0.8333, 0.3333, 0.5523], ["C", 0.0, 0.6667, 0.5523], ["C", 0.0, 0.1667, 0.5523], ["Si", 0.1667, 0.5, 0.5092], ["Si", 0.3333, 0.8333, 0.5092], ["Si", 0.1667, 1.0, 0.5092], ["Si", 0.3333, 0.3333, 0.5092], ["Si", 0.5, 0.6667, 0.5092], ["Si", 0.5, 0.1667, 0.5092], ["Si", 0.6667, 0.5, 0.5092], ["Si", 0.8333, 0.8333, 0.5092], ["Si", 0.6667, 1.0, 0.5092], ["Si", 0.8333, 0.3333, 0.5092], ["Si", 0.0, 0.6667, 0.5092], ["Si", 0.0, 0.1667, 0.5092], ["C", 0.1667, 0.6667, 0.4948], ["C", 0.3333, 0.0, 0.4948], ["C", 0.1667, 0.1667, 0.4948], ["C", 0.3333, 0.5, 0.4948], ["C", 0.5, 0.8333, 0.4948], ["C", 0.5, 0.3333, 0.4948], ["C", 0.6667, 0.6667, 0.4948], ["C", 0.8333, 0.0, 0.4948], ["C", 0.6667, 0.1667, 0.4948], ["C", 0.8333, 0.5, 0.4948], ["C", 0.0, 0.8333, 0.4948], ["C", 0.0, 0.3333, 0.4948], ["Si", 0.1667, 0.6667, 0.4519], ["Si", 0.3333, 0.0, 0.4519], ["Si", 0.1667, 0.1667, 0.4519], ["Si", 0.3333, 0.5, 0.4519], ["Si", 0.5, 0.8333, 0.4519], ["Si", 0.5, 0.3333, 0.4519], ["Si", 0.6667, 0.6667, 0.4519], ["Si", 0.8333, 0.0, 0.4519], ["Si", 0.6667, 0.1667, 0.4519], ["Si", 0.8333, 0.5, 0.4519], ["Si", 0.0, 0.8333, 0.4519], ["Si", 0.0, 0.3333, 0.4519], ["C", 1.0, 0.5, 0.4377], ["C", 0.1667, 0.8333, 0.4377], ["C", 0.0, 0.0, 0.4377], ["C", 0.1667, 0.3333, 0.4377], ["C", 0.3333, 0.6667, 0.4377], ["C", 0.3333, 0.1667, 0.4377], ["C", 0.5, 0.5, 0.4377], ["C", 0.6667, 0.8333, 0.4377], ["C", 0.5, 1.0, 0.4377], ["C", 0.6667, 0.3333, 0.4377], ["C", 0.8333, 0.6667, 0.4377], ["C", 0.8333, 0.1667, 0.4377], ["Si", 1.0, 0.5, 0.3945], ["Si", 0.1667, 0.8333, 0.3945], ["Si", 0.0, 0.0, 0.3945], ["Si", 0.1667, 0.3333, 0.3945], ["Si", 0.3333, 0.6667, 0.3945], ["Si", 0.3333, 0.1667, 0.3945], ["Si", 0.5, 0.5, 0.3945], ["Si", 0.6667, 0.8333, 0.3945], ["Si", 0.5, 1.0, 0.3945], ["Si", 0.6667, 0.3333, 0.3945], ["Si", 0.8333, 0.6667, 0.3945], ["Si", 0.8333, 0.1667, 0.3945], ["C", 0.1667, 0.6667, 0.3802], ["C", 0.3333, 0.0, 0.3802], ["C", 0.1667, 0.1667, 0.3802], ["C", 0.3333, 0.5, 0.3802], ["C", 0.5, 0.8333, 0.3802], ["C", 0.5, 0.3333, 0.3802], ["C", 0.6667, 0.6667, 0.3802], ["C", 0.8333, 0.0, 0.3802], ["C", 0.6667, 0.1667, 0.3802], ["C", 0.8333, 0.5, 0.3802], ["C", 0.0, 0.8333, 0.3802], ["C", 0.0, 0.3333, 0.3802], ["H", 0.1667, 0.6667, 0.3558], ["H", 0.3333, 0.0, 0.3558], ["H", 0.1667, 0.1667, 0.3558], ["H", 0.3333, 0.5, 0.3558], ["H", 0.5, 0.8333, 0.3558], ["H", 0.5, 0.3333, 0.3558], ["H", 0.6667, 0.6667, 0.3558], ["H", 0.8333, 0.0, 0.3558], ["H", 0.6667, 0.1667, 0.3558], ["H", 0.8333, 0.5, 0.3558], ["H", 0.0, 0.8333, 0.3558], ["H", 0.0, 0.3333, 0.3558], ["Si", 0.0013, 0.5014, 0.0012], ["Si", 0.1628, 0.8294, 0.0006], ["Si", 0.0071, 0.0059, 0.9993], ["Si", 0.1718, 0.334, 0.0], ["Si", 0.3336, 0.6653, 0.9985], ["Si", 0.3335, 0.1664, 0.9991], ["Si", 0.5009, 0.4973, 0.9987], ["Si", 0.6657, 0.8327, 0.9991], ["Si", 0.4968, 0.9988, 0.9994], ["Si", 0.6677, 0.3337, 0.9989], ["Si", 0.8325, 0.6674, 0.0008], ["Si", 0.837, 0.1707, 1.0], ["C", 0.1687, 0.6664, 0.0145], ["C", 0.3315, 0.9991, 0.0138], ["C", 0.1704, 0.1684, 0.0146], ["C", 0.3366, 0.5015, 0.0137], ["C", 0.4998, 0.8334, 0.0132], ["C", 0.5006, 0.3319, 0.0135], ["C", 0.6652, 0.6665, 0.0139], ["C", 0.8349, 0.0008, 0.0128], ["C", 0.6666, 0.166, 0.0132], ["C", 0.8334, 0.5002, 0.0143], ["C", 0.9995, 0.8349, 0.0143], ["C", 0.0031, 0.3347, 0.0144], ["Si", 0.1674, 0.6665, 0.0573], ["Si", 0.333, 0.0, 0.057], ["Si", 0.1676, 0.1668, 0.0573], ["Si", 0.3341, 0.5005, 0.0568], ["Si", 0.4998, 0.833, 0.0568], ["Si", 0.4998, 0.333, 0.0568], ["Si", 0.6659, 0.6665, 0.057], ["Si", 0.8335, 0.9998, 0.0567], ["Si", 0.6664, 0.1665, 0.0568], ["Si", 0.833, 0.4997, 0.0572], ["Si", 0.9999, 0.8339, 0.0572], ["Si", 0.0006, 0.3335, 0.0573], ["C", 0.1667, 0.5, 0.0715], ["C", 0.3333, 0.8333, 0.0715], ["C", 0.1667, 1.0, 0.0715], ["C", 0.3333, 0.3333, 0.0715], ["C", 0.5, 0.6667, 0.0715], ["C", 0.5, 0.1667, 0.0715], ["C", 0.6667, 0.5, 0.0715], ["C", 0.8333, 0.8333, 0.0715], ["C", 0.6667, 1.0, 0.0715], ["C", 0.8333, 0.3333, 0.0715], ["C", 0.0, 0.6667, 0.0715], ["C", 0.0, 0.1667, 0.0715], ["Si", 0.1667, 0.5, 0.1146], ["Si", 0.3333, 0.8333, 0.1146], ["Si", 0.1667, 1.0, 0.1146], ["Si", 0.3333, 0.3333, 0.1146], ["Si", 0.5, 0.6667, 0.1146], ["Si", 0.5, 0.1667, 0.1146], ["Si", 0.6667, 0.5, 0.1146], ["Si", 0.8333, 0.8333, 0.1146], ["Si", 0.6667, 1.0, 0.1146], ["Si", 0.8333, 0.3333, 0.1146], ["Si", 0.0, 0.6667, 0.1146], ["Si", 0.0, 0.1667, 0.1146], ["C", 0.1667, 0.6667, 0.129], ["C", 0.3333, 0.0, 0.129], ["C", 0.1667, 0.1667, 0.129], ["C", 0.3333, 0.5, 0.129], ["C", 0.5, 0.8333, 0.129], ["C", 0.5, 0.3333, 0.129], ["C", 0.6667, 0.6667, 0.129], ["C", 0.8333, 0.0, 0.129], ["C", 0.6667, 0.1667, 0.129], ["C", 0.8333, 0.5, 0.129], ["C", 0.0, 0.8333, 0.129], ["C", 0.0, 0.3333, 0.129], ["Si", 0.1667, 0.6667, 0.172], ["Si", 0.3333, 0.0, 0.172], ["Si", 0.1667, 0.1667, 0.172], ["Si", 0.3333, 0.5, 0.172], ["Si", 0.5, 0.8333, 0.172], ["Si", 0.5, 0.3333, 0.172], ["Si", 0.6667, 0.6667, 0.172], ["Si", 0.8333, 0.0, 0.172], ["Si", 0.6667, 0.1667, 0.172], ["Si", 0.8333, 0.5, 0.172], ["Si", 0.0, 0.8333, 0.172], ["Si", 0.0, 0.3333, 0.172], ["C", 1.0, 0.5, 0.1861], ["C", 0.1667, 0.8333, 0.1861], ["C", 0.0, 0.0, 0.1861], ["C", 0.1667, 0.3333, 0.1861], ["C", 0.3333, 0.6667, 0.1861], ["C", 0.3333, 0.1667, 0.1861], ["C", 0.5, 0.5, 0.1861], ["C", 0.6667, 0.8333, 0.1861], ["C", 0.5, 1.0, 0.1861], ["C", 0.6667, 0.3333, 0.1861], ["C", 0.8333, 0.6667, 0.1861], ["C", 0.8333, 0.1667, 0.1861], ["Si", 1.0, 0.5, 0.2293], ["Si", 0.1667, 0.8333, 0.2293], ["Si", 0.0, 0.0, 0.2293], ["Si", 0.1667, 0.3333, 0.2293], ["Si", 0.3333, 0.6667, 0.2293], ["Si", 0.3333, 0.1667, 0.2293], ["Si", 0.5, 0.5, 0.2293], ["Si", 0.6667, 0.8333, 0.2293], ["Si", 0.5, 1.0, 0.2293], ["Si", 0.6667, 0.3333, 0.2293], ["Si", 0.8333, 0.6667, 0.2293], ["Si", 0.8333, 0.1667, 0.2293], ["C", 0.1667, 0.6667, 0.2436], ["C", 0.3333, 0.0, 0.2436], ["C", 0.1667, 0.1667, 0.2436], ["C", 0.3333, 0.5, 0.2436], ["C", 0.5, 0.8333, 0.2436], ["C", 0.5, 0.3333, 0.2436], ["C", 0.6667, 0.6667, 0.2436], ["C", 0.8333, 0.0, 0.2436], ["C", 0.6667, 0.1667, 0.2436], ["C", 0.8333, 0.5, 0.2436], ["C", 0.0, 0.8333, 0.2436], ["C", 0.0, 0.3333, 0.2436], ["H", 0.1667, 0.6667, 0.268], ["H", 0.3333, 0.0, 0.268], ["H", 0.1667, 0.1667, 0.268], ["H", 0.3333, 0.5, 0.268], ["H", 0.5, 0.8333, 0.268], ["H", 0.5, 0.3333, 0.268], ["H", 0.6667, 0.6667, 0.268], ["H", 0.8333, 0.0, 0.268], ["H", 0.6667, 0.1667, 0.268], ["H", 0.8333, 0.5, 0.268], ["H", 0.0, 0.8333, 0.268], ["H", 0.0, 0.3333, 0.268], ["Mg", 0.5031, 0.3263, 0.9368], ["Mg", 0.032, 0.3893, 0.8162], ["O", 0.6607, 0.8303, 0.9607], ["Mg", 0.5334, 0.8518, 0.7472], ["O", 0.3383, 0.8252, 0.7156], ["O", 0.7151, 0.4559, 0.8365], ["O", 0.8241, 0.3375, 0.7151], ["O", 0.7904, 0.967, 0.9063], ["Mg", 0.981, 0.3352, 0.6905], ["Mg", 0.2543, 0.1519, 0.8661], ["O", 0.3505, 0.3307, 0.7144], ["O", 0.9875, 0.991, 0.6621], ["O", 0.5151, 0.5128, 0.7685], ["O", 0.5375, 0.6979, 0.7154], ["O", 0.0694, 0.29, 0.9055], ["Y", 0.3432, 0.5147, 0.6978], ["Mg", 0.0247, 0.3492, 0.9436], ["O", 0.8339, 0.1698, 0.6618], ["O", 0.4817, 0.1589, 0.7122], ["O", 0.3019, 0.0178, 0.8375], ["Mg", 0.8392, 0.0026, 0.7386], ["O", 0.9295, 0.3975, 0.7795], ["O", 0.5337, 0.633, 0.896], ["Mg", 0.3079, 0.98, 0.9427], ["Mg", 0.4893, 0.6418, 0.9392], ["O", 0.1558, 0.5085, 0.7208], ["O", 0.9879, 0.655, 0.716], ["O", 0.6407, 0.3398, 0.7741], ["O", 0.1775, 0.3741, 0.7911], ["O", 0.0347, 0.5437, 0.9071], ["Mg", 0.4858, 0.3388, 0.7473], ["O", 0.6628, 0.3936, 0.899], ["Mg", 0.047, 0.4185, 0.8776], ["O", 0.3299, 0.1618, 0.6613], ["Mg", 0.4202, 0.852, 0.8047], ["Mg", 0.1786, 0.6778, 0.9385], ["O", 0.6688, 0.339, 0.9615], ["O", 0.7962, 0.9236, 0.8486], ["O", 0.0244, 0.0198, 0.962], ["O", 0.3434, 0.1766, 0.7756], ["O", 0.9979, 0.1875, 0.7227], ["Mg", 0.8133, 0.9936, 0.6808], ["O", 0.9056, 0.7214, 0.9007], ["O", 0.1575, 0.8197, 0.9636], ["O", 0.1743, 0.3302, 0.9632], ["O", 0.4978, 0.8606, 0.8451], ["Mg", 0.6683, 0.6484, 0.7421], ["O", 0.8465, 0.1853, 0.9623], ["Mg", 0.5929, 0.7588, 0.8606], ["Y", 0.675, 0.0391, 0.9332], ["Mg", 0.9266, 0.8595, 0.8688], ["O", 0.3636, 0.299, 0.8342], ["O", 0.1591, 0.3337, 0.6637], ["O", 0.9858, 0.7714, 0.838], ["Y", 0.5344, 0.4569, 0.8691], ["Mg", 0.6396, 0.5045, 0.7997], ["O", 0.1629, 0.8293, 0.6615], ["O", 0.661, 0.8254, 0.6601], ["Mg", 0.3356, 0.9941, 0.6834], ["Mg", 0.9145, 0.5804, 0.8194], ["Mg", 0.062, 0.3568, 0.7525], ["Y", 0.8674, 0.8534, 0.934], ["O", 0.6764, 0.9958, 0.7128], ["Mg", 0.8278, 0.4961, 0.6872], ["Y", 0.3345, 0.0096, 0.7471], ["O", 0.7273, 0.9464, 0.7754], ["O", 0.6663, 0.3315, 0.6615], ["O", 0.3339, 0.1625, 0.9609], ["O", 0.9997, 0.5013, 0.6623], ["O", 0.9051, 0.2467, 0.851], ["O", 0.4987, 0.9957, 0.7731], ["O", 0.0057, 0.5047, 0.9637], ["O", 0.3339, 0.6628, 0.9606], ["Mg", 0.9964, 0.7961, 0.7467], ["O", 0.5026, 0.999, 0.6614], ["Mg", 0.3915, 0.543, 0.7946], ["Y", 0.8377, 0.5204, 0.9306], ["O", 0.3731, 0.6996, 0.7764], ["Mg", 0.1827, 0.2046, 0.9297], ["Mg", 0.4574, 0.1936, 0.8126], ["O", 0.8289, 0.6698, 0.9636], ["Mg", 0.6717, 0.6665, 0.6845], ["O", 0.8268, 0.661, 0.7765], ["Mg", 0.156, 0.6673, 0.689], ["Mg", 0.2145, 0.6815, 0.7499], ["Mg", 0.2072, 0.2107, 0.7976], ["Mg", 0.821, 0.4717, 0.7466], ["O", 0.1611, 0.8116, 0.7738], ["O", 0.6353, 0.1104, 0.8885], ["O", 0.6181, 0.1557, 0.8274], ["Mg", 0.716, 0.3037, 0.8629], ["O", 0.5028, 0.5004, 0.6617], ["Y", 0.8157, 0.8456, 0.8044], ["O", 0.3644, 0.2642, 0.9015], ["Y", 0.4184, 0.9727, 0.8714], ["Y", 0.7079, 0.1858, 0.7809], ["Mg", 0.0606, 0.6972, 0.877], ["Mg", 0.5052, 0.8409, 0.6866], ["Mg", 0.1359, 0.9054, 0.8103], ["O", 0.0738, 0.0382, 0.8871], ["O", 0.6676, 0.5013, 0.7139], ["Mg", 0.6622, 0.1671, 0.6939], ["O", 0.2632, 0.8466, 0.9053], ["O", 0.1538, 0.9652, 0.7148], ["Mg", 0.9467, 0.1192, 0.8816], ["O", 0.0602, 0.5499, 0.8433], ["O", 0.5795, 0.6276, 0.8273], ["O", 0.3319, 0.671, 0.6624], ["O", 0.4863, 0.9965, 0.9616], ["O", 0.8456, 0.8348, 0.7189], ["Mg", 0.5056, 0.33, 0.686], ["Y", 0.158, 0.1554, 0.6963], ["Mg", 0.9929, 0.8199, 0.6872], ["O", 0.8333, 0.666, 0.6612], ["O", 0.0383, 0.0094, 0.7957], ["O", 0.5025, 0.4911, 0.9612], ["Mg", 0.7087, 0.0539, 0.8488]]}, "definitions": "The barrier for holes is the channel's valence edge less the insulator's, and that for electrons is the insulator's conduction edge less the channel's. By our own rule, the glass's valence edge passes over one filled level for every 20 anions, which in oxides usually puts it 0.2 to 0.7 eV under the highest, and with nitrogen can put it further. Its conduction edge passes over up to as many empty levels that are spread over fewer than ten atoms.", "run_times": ["r²SCAN and HSE06 on the channel's crystal (8 atoms): 8 s on 16 vCPUs (Intel Xeon).", "melt, quench and vibrations of the glass with PET-MAD, 6 runs (126 atoms): 1,035 to 3,420 s each on 4 vCPUs (AMD EPYC, Intel Xeon).", "r²SCAN relaxation of the glass in the DFT code, 6 runs (126 atoms): 81 to 481 s each on 16 vCPUs (AMD EPYC, Intel Xeon).", "levels of the glass in the DFT code, once with HSE06 and twice with dielectric-dependent PBE0, 6 runs (126 atoms): 301 to 694 s each on 16 vCPUs (AMD EPYC, Intel Xeon).", "melt and quench of the insulator on the channel with PET-MAD, 10 runs (285 atoms): 640 to 1,549 s each on 16 vCPUs (AMD EPYC, Intel Xeon).", "r²SCAN relaxation of the stack in the DFT code, 10 runs (381 atoms): 188 to 906 s each on 16 vCPUs (Intel Xeon)."]}